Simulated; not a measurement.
{"formula": "MnAu6In", "space_group": "P4/mmm", "property": "electric field gradients and quadrupole couplings", "method": {"name": "r²SCAN", "program": "dft", "known_error": "These runs use the DFT code's usual PAW data, as the ground state did."}, "notes": ["The gradients are for atoms at rest. Vzz is the tensor's principal value of largest size. A coupling is the size of eQVzz/h, for the isotope's tabulated quadrupole moment Q (Stone, IAEA, INDC(NDS)-0833, 2021). A site's number counts its element's sites in the structure's order.", "Spin–orbit coupling is left out, which can move the gradients at and beside Au and In. In our tests it moved some heavy elements' by next to nothing, and Bi's in Bi₂Se₃ by over half.", "The gradients are those of the magnetic state, whose order, uneven filling of the orbitals or slight distortion can give a site a gradient or an asymmetry that the structure's symmetry forbids. Where it makes a site's atoms differ, the largest is given. An NQR line leaves out the hyperfine field of that order, which would split it.", "The remaining notes are on the crystal's structure and ground state.", "r²SCAN can give a metal moments that are too large, or that the real one lacks, and can choose the wrong order."], "caution": "Some of these results are doubtful; see the notes after them.", "values": {"sites": {"Mn": {"Vzz_1e21_V_per_m2": null}, "Au1": {"Vzz_1e21_V_per_m2": -3.93, "asymmetry": 0.28, "Vzz_axis": "along c", "isotope": "197Au", "quadrupole_coupling_size_MHz": 52.0, "highest_NQR_line_MHz": 26.4}, "Au2": {"Vzz_1e21_V_per_m2": -8.05, "asymmetry": 0.02, "Vzz_axis": "along c", "isotope": "197Au", "quadrupole_coupling_size_MHz": 106, "highest_NQR_line_MHz": 53.2}, "Au3": {"Vzz_1e21_V_per_m2": -7.41, "asymmetry": 0.03, "Vzz_axis": "at right angles to c", "isotope": "197Au", "quadrupole_coupling_size_MHz": 98.0, "highest_NQR_line_MHz": 49.0}, "In": {"Vzz_1e21_V_per_m2": null}}}, "structure": {"cell": {"a": 4.153, "c": 8.237}, "sites": [["Mn", "1a", 0, 0, 0], ["Au", "1c", 0.5, 0.5, 0], ["Au", "1d", 0.5, 0.5, 0.5], ["Au", "4i", 0, 0.5, 0.2408], ["In", "1b", 0, 0, 0.5]], "relaxed_in": "r²SCAN", "starting_structure": "a calculated one from the Alexandria database"}, "ground_state": {"method": "r²SCAN", "program": "dft", "energy_above_hull_meV_per_atom": 39, "magnetic_order": "antiferromagnetic"}, "notes_on_the_results": {"notes": ["In 10²¹ V/m², Vzz comes out as −0.13 (asymmetry 0.35) at Mn and +0.12 (asymmetry 0.65) at In. That isn't given as a value, since it changes much with the k-points.", "At Au1, a coarser mesh of k-points changes the gradient by 6%.", "By Löwdin's projections in the DFT code, Au1's d orbitals hold 9.74 electrons, and dxy + dx²−y² − (dxz + dyz)/2 − dz² is 0.00, with z along the axis of Vzz; Au2's d orbitals hold 9.73 electrons, and dxy + dx²−y² − (dxz + dyz)/2 − dz² is −0.05, with z along the axis of Vzz; Au3's d orbitals hold 9.74 electrons, and dxy + dx²−y² − (dxz + dyz)/2 − dz² is −0.02, with z along the axis of Vzz. These counts move charge from anions to cations, so they compare only between sites with like neighbours, and to about 0.03 electron. A positive imbalance makes Vzz more positive, but uneven p orbitals, which aren't counted, often outweigh it.", "The gradient at Au1, Au2 and Au3 is less sure than the known error says. Those of linear gold(I) were 11 to 38% too small, and those of square-planar gold(III) up to 1.9 mm/s off, most of all where the measured one is near zero."]}, "run_times": {"this_property": ["r²SCAN single point with electric field gradients (16 atoms, 640 k-points, spin-polarised): 68 s on 16 vCPUs (Intel Xeon).", "r²SCAN single point with electric field gradients on a coarser k-mesh as a check (16 atoms, 288 k-points, spin-polarised): 69 s on 16 vCPUs (Intel Xeon).", "r²SCAN single point (16 atoms, 288 k-points, spin-polarised): 32 s on 16 vCPUs (AMD EPYC).", "Together these used 45 vCPU-minutes."]}}